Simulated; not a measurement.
{"material": "amorphous SiO₂/largely crystalline HfO₂ with an oxide layer of 75% Te and 25% Zr", "family": "dipole layers between amorphous silica and largely crystalline hafnia", "design": {"dopant": "Te", "codopant": "Zr", "share": 25}, "added_cations_1e14_per_cm2": {"Te": 5.44, "Zr": 1.81}, "method": "Learned potentials made this structure. NEP89 quenched the two films, and PET-MAD relaxed them, and then, with every mass set to 25 u, melted the middle of the stack at 5000 K, held it at 3200 K for 4.5 ps, cooled it to 1400 K in 9 ps and then to 100 K, and relaxed it. r²SCAN at 500 eV (PAW, Γ point, dipole correction) then relaxed it for up to 12 steps, towards 0.12 eV/Å. Atoms tagged 0 stayed where the potentials put them, and those tagged 2 moved as one body. The undoped stacks' and crystalline oxides' values were calculated beforehand in the DFT code, with the same PAW files. A threshold shift is the vacuum step of a blank, which is the same stack with a layer of HfO₂, less this stack's.", "check_against_measurements": "This method missed its check: for six elements, differences between mean shifts were 0.32 V off, where 0.25 was allowed and predicting no change gives 0.44. That supports a large change's direction, and not its size. The other quantities are unchecked. No measured shift was compared for Te. No measured shift was compared for Zr.", "limits": "There is no silicon channel, gate metal or fixed charge, and the layer was put at the interface by hand. The potentials have no explicit long-range electrostatics. PET-MAD's energies favour large dipoles more than r²SCAN's do, so it probably exaggerates differences between layers. The slab's free faces can set its gap. The melt's height is fixed by an assumed volume for each oxide, which the added thickness mostly repeats.", "note": "This is one small glass. Its step scatters from glass to glass by 0.6 to 1.2 V, depending on the layer, so only the mean of many is a prediction. A state's shares are as the DFT code divides it among the atoms, and another division would give other shares.", "zero_of_the_shifts": "The blank only adds HfO₂ to HfO₂, which should shift nothing, yet its vacuum step lies 0.26 ± 0.05 V from that of the stack with no layer, for an unknown cause. So the zero of these shifts is unsure by about that much, and those from the blank were mostly more negative than the measured ones.", "threshold_shift_of_all_cells_V": {"mean": -0.697, "standard_error": 0.067, "cells": 126, "mean_from_the_stack_with_no_layer": -0.439}, "r2SCAN": {"vacuum_step_hafnia_less_silica_eV": -0.439, "slab_gap_eV": 3.809, "highest_filled_state_shares": {"Si": 0.0, "O": 0.81, "Hf": 0.02, "Te": 0.16, "Zr": 0.01}, "lowest_empty_state_shares": {"Si": 0.01, "O": 0.45, "Hf": 0.04, "Te": 0.46, "Zr": 0.04}, "threshold_shift_V": -1.536, "largest_force_left_eV_per_angstrom": 0.071, "dopants": {"Te": {"effective_coordination_number": 3.36, "oxygen_bond_angstrom": 1.928, "share_of_its_oxygens_on_Si": 0.12, "share_of_its_oxygens_on_Hf": 0.41}, "Zr": {"effective_coordination_number": 6.28, "oxygen_bond_angstrom": 2.13, "share_of_its_oxygens_on_Si": 0.18, "share_of_its_oxygens_on_Hf": 0.45}}, "Si_O_Si_bridges": 46, "oxygens_on_one_Si": 4, "O_O_bonds": 0}, "structure_from_the_learned_potentials": {"cell_angstrom": [10.5, 10.5, 30.0], "elements": "Si Si O O O Si O Si Si O O Si O O Si O O O O O O Si O O Si Si Si Si O O O Si O O O O Si O Si O O O O O Si O O O Si O O Si O Si O O Si O O O Si O Si O O O O O Si O Si O O O O Hf O Hf O Hf O O Hf O Hf Hf O O Hf O O O Hf O Hf O Hf O O O Hf O Hf O Hf Hf O Hf O O O O O O O O O O O O Hf O O O O Hf Hf O O Hf O O O Hf Hf Hf O Hf O O Hf O O O Te Te O O O O O O O Zr O Te O Te O Zr O O O Te O O Te O", "tags": "011011000100011110110110101111011001110111111100100100111010000011000100212111112222122221121212211111221112212111212121221212121222212221112211111111111111111111111111", "positions_angstrom": [[5.265, 9.789, 6.329], [7.668, 5.698, 9.415], [1.469, 5.678, 13.2], [4.364, 3.748, 6.734], [8.812, 5.257, 10.526], [0.92, 4.155, 13.242], [2.082, 4.79, 7.385], [4.171, 7.804, 8.343], [0.012, 1.104, 7.056], [4.093, 9.804, 11.905], [4.382, 6.175, 8.062], [0.307, 8.926, 6.065], [2.952, 1.602, 7.539], [8.798, 1.96, 15.438], [9.335, 8.48, 11.532], [7.914, 3.185, 13.223], [5.373, 3.73, 13.325], [5.263, 8.869, 7.707], [0.346, 3.873, 11.701], [9.776, 9.956, 12.021], [6.665, 4.502, 8.855], [4.025, 8.242, 11.505], [1.785, 2.929, 9.276], [0.81, 10.486, 6.168], [0.276, 0.203, 13.066], [8.231, 9.89, 6.302], [1.291, 6.764, 12.012], [6.735, 6.954, 11.948], [2.083, 3.256, 13.967], [0.234, 7.521, 19.119], [0.596, 0.721, 8.554], [6.862, 4.314, 13.741], [10.133, 4.011, 14.235], [3.448, 6.298, 5.694], [4.139, 8.991, 5.403], [7.879, 8.095, 12.146], [3.131, 0.571, 11.64], [6.379, 2.648, 11.042], [2.056, 1.378, 8.872], [2.6, 7.68, 12.006], [9.327, 8.285, 9.916], [1.746, 0.384, 12.423], [6.698, 6.596, 10.363], [5.885, 3.607, 17.386], [10.395, 4.848, 10.446], [3.943, 1.876, 12.142], [1.498, 8.148, 5.274], [10.365, 4.466, 8.861], [9.19, 2.662, 14.066], [6.758, 9.815, 5.643], [2.825, 8.132, 7.484], [5.786, 3.468, 9.736], [8.307, 6.558, 8.154], [2.994, 7.885, 5.877], [4.089, 8.05, 9.912], [2.828, 0.607, 10.044], [5.014, 3.055, 11.903], [8.932, 0.849, 6.693], [10.429, 7.567, 12.31], [9.318, 9.075, 5.376], [3.603, 5.219, 6.954], [0.397, 2.699, 6.946], [4.455, 2.186, 7.341], [5.073, 0.924, 6.504], [4.554, 4.088, 10.677], [0.99, 6.056, 10.577], [5.297, 2.321, 8.74], [10.45, 8.149, 7.483], [1.056, 3.74, 8.055], [5.259, 7.54, 12.276], [9.045, 8.014, 8.313], [8.076, 9.159, 7.735], [2.025, 5.737, 24.666], [1.89, 9.198, 17.068], [9.021, 5.737, 24.663], [9.018, 8.647, 19.266], [7.332, 7.286, 18.829], [3.71, 6.037, 20.562], [8.965, 1.897, 20.891], [7.286, 0.711, 20.6], [9.014, 2.928, 24.722], [2.019, 0.486, 24.672], [0.272, 1.778, 24.3], [0.276, 0.525, 22.717], [9.03, 3.359, 19.454], [9.027, 9.616, 23.203], [9.026, 0.488, 24.674], [0.271, 3.251, 22.914], [3.773, 7.027, 24.299], [3.784, 2.133, 19.025], [5.46, 4.675, 21.066], [5.522, 8.177, 24.726], [7.22, 6.131, 20.621], [5.518, 0.486, 24.659], [1.919, 8.728, 19.272], [7.28, 0.52, 22.716], [2.023, 4.364, 23.195], [9.124, 4.655, 21.031], [1.921, 4.629, 20.971], [7.46, 2.025, 18.823], [5.408, 3.422, 19.368], [5.429, 7.195, 20.597], [9.018, 4.362, 23.197], [7.259, 5.773, 22.716], [0.267, 6.126, 20.606], [3.813, 0.739, 20.594], [0.24, 10.028, 19.093], [5.516, 4.366, 23.199], [2.025, 2.929, 24.723], [8.961, 7.184, 20.825], [2.023, 8.179, 24.725], [1.642, 6.283, 17.218], [1.978, 9.881, 21.028], [5.541, 9.869, 21.04], [7.277, 8.497, 22.914], [0.25, 2.292, 19.125], [5.518, 5.735, 24.677], [9.023, 9.865, 21.024], [3.761, 0.518, 22.711], [5.445, 8.991, 17.118], [5.523, 9.608, 23.196], [5.515, 2.927, 24.723], [2.056, 7.205, 20.789], [3.774, 8.493, 22.906], [7.228, 9.838, 19.134], [3.768, 1.777, 24.292], [2.094, 3.27, 19.332], [3.77, 3.241, 22.898], [9.075, 9.039, 17.174], [7.272, 7.026, 24.301], [0.276, 8.497, 22.904], [0.277, 5.774, 22.712], [7.265, 3.247, 22.904], [0.261, 0.809, 20.621], [0.276, 7.03, 24.294], [2.024, 9.615, 23.197], [3.777, 5.77, 22.715], [5.532, 8.694, 19.174], [5.606, 1.902, 20.737], [3.778, 9.824, 19.182], [7.268, 1.78, 24.295], [9.028, 8.177, 24.726], [7.121, 7.154, 15.833], [2.062, 1.884, 20.827], [0.169, 5.024, 16.924], [3.534, 6.687, 16.745], [3.719, 4.628, 19.135], [7.525, 9.618, 14.992], [8.756, 3.855, 17.415], [9.267, 6.329, 16.865], [0.426, 9.943, 14.525], [3.453, 5.041, 15.63], [1.977, 3.244, 17.106], [7.329, 2.382, 16.774], [10.124, 1.657, 13.225], [1.02, 0.158, 16.313], [5.241, 6.111, 17.373], [5.679, 9.804, 15.476], [2.551, 0.994, 15.595], [7.12, 5.541, 17.171], [5.93, 1.057, 16.084], [7.23, 4.691, 19.239], [0.229, 4.798, 18.889], [8.718, 8.11, 15.598], [7.043, 5.724, 12.952], [7.076, 4.382, 15.334], [3.172, 3.091, 15.621], [3.528, 7.353, 18.696]]}, "structure_after_r2SCAN": {"cell_angstrom": [10.5, 10.5, 30.0], "elements": "Si Si O O O Si O Si Si O O Si O O Si O O O O O O Si O O Si Si Si Si O O O Si O O O O Si O Si O O O O O Si O O O Si O O Si O Si O O Si O O O Si O Si O O O O O Si O Si O O O O Hf O Hf O Hf O O Hf O Hf Hf O O Hf O O O Hf O Hf O Hf O O O Hf O Hf O Hf Hf O Hf O O O O O O O O O O O O Hf O O O O Hf Hf O O Hf O O O Hf Hf Hf O Hf O O Hf O O O Te Te O O O O O O O Zr O Te O Te O Zr O O O Te O O Te O", "tags": "011011000100011110110110101111011001110111111100100100111010000011000100212111112222122221121212211111221112212111212121221212121222212221112211111111111111111111111111", "positions_angstrom": [[5.265, 9.789, 6.329], [7.598, 5.746, 9.396], [1.178, 5.861, 13.169], [4.364, 3.748, 6.734], [8.715, 5.294, 10.499], [0.67, 4.328, 13.194], [2.082, 4.79, 7.385], [4.171, 7.804, 8.343], [0.012, 1.104, 7.056], [3.849, 9.913, 11.991], [4.382, 6.175, 8.062], [0.307, 8.926, 6.065], [2.952, 1.602, 7.539], [8.392, 2.298, 15.397], [9.201, 8.682, 11.46], [7.576, 3.41, 13.156], [5.054, 4.068, 13.155], [5.263, 8.869, 7.707], [0.262, 3.96, 11.634], [9.566, 10.2, 11.851], [6.665, 4.502, 8.855], [3.861, 8.376, 11.475], [1.785, 2.928, 9.268], [0.81, 10.486, 6.168], [0.004, 0.461, 12.939], [8.231, 9.89, 6.302], [1.093, 6.936, 11.977], [6.601, 7.154, 11.821], [1.812, 3.444, 13.924], [-0.409, 7.992, 18.88], [0.596, 0.721, 8.554], [6.552, 4.58, 13.606], [9.822, 4.225, 14.094], [3.448, 6.298, 5.694], [4.139, 8.991, 5.403], [7.722, 8.31, 12.008], [2.943, 0.706, 11.652], [6.186, 2.758, 11.076], [2.056, 1.378, 8.872], [2.459, 7.758, 11.95], [9.294, 8.347, 9.882], [1.486, 0.664, 12.315], [6.604, 6.711, 10.251], [5.274, 4.066, 17.157], [10.302, 4.933, 10.407], [3.744, 2.029, 12.119], [1.498, 8.148, 5.274], [10.365, 4.466, 8.861], [8.852, 2.896, 13.998], [6.758, 9.815, 5.643], [2.825, 8.132, 7.484], [5.706, 3.518, 9.705], [8.307, 6.558, 8.154], [2.994, 7.885, 5.877], [3.991, 8.168, 9.884], [2.813, 0.613, 10.039], [4.774, 3.227, 11.815], [8.932, 0.849, 6.693], [10.301, 7.838, 12.29], [9.318, 9.075, 5.376], [3.603, 5.219, 6.954], [0.397, 2.699, 6.946], [4.455, 2.186, 7.341], [5.073, 0.924, 6.504], [4.387, 4.165, 10.491], [0.796, 6.216, 10.549], [5.297, 2.321, 8.74], [10.45, 8.149, 7.483], [1.056, 3.74, 8.055], [5.132, 7.703, 12.192], [9.045, 8.014, 8.313], [8.076, 9.159, 7.735], [1.367, 6.245, 24.423], [1.304, 9.575, 16.91], [8.362, 6.245, 24.42], [8.38, 9.131, 19.018], [6.696, 7.77, 18.581], [3.06, 6.504, 20.319], [8.312, 2.397, 20.688], [6.642, 1.204, 20.364], [8.355, 3.436, 24.479], [1.361, 0.995, 24.429], [-0.387, 2.287, 24.057], [-0.383, 1.033, 22.474], [8.393, 3.849, 19.262], [8.369, 10.124, 22.96], [8.367, 0.996, 24.431], [-0.388, 3.76, 22.671], [3.114, 7.535, 24.055], [3.152, 2.593, 18.786], [4.804, 5.171, 20.819], [4.864, 8.685, 24.482], [6.566, 6.634, 20.385], [4.86, 0.995, 24.416], [1.274, 9.19, 19.05], [6.622, 1.028, 22.473], [1.365, 4.873, 22.952], [8.478, 5.173, 20.796], [1.283, 5.124, 20.745], [6.822, 2.518, 18.62], [4.772, 3.894, 19.135], [4.764, 7.685, 20.318], [8.36, 4.87, 22.954], [6.6, 6.281, 22.473], [-0.379, 6.626, 20.377], [3.172, 1.208, 20.35], [-0.391, 10.513, 18.84], [4.857, 4.875, 22.956], [1.367, 3.437, 24.48], [8.305, 7.691, 20.578], [1.364, 8.687, 24.481], [0.936, 6.827, 16.801], [1.326, 10.375, 20.784], [4.908, 10.359, 20.786], [6.619, 9.006, 22.67], [-0.401, 2.781, 18.928], [4.86, 6.243, 24.434], [8.382, 10.366, 20.769], [3.102, 1.026, 22.468], [4.845, 9.508, 16.861], [4.865, 10.116, 22.952], [4.857, 3.435, 24.48], [1.421, 7.692, 20.559], [3.115, 9.002, 22.662], [6.594, 10.33, 18.884], [3.109, 2.286, 24.049], [1.449, 3.742, 19.129], [3.111, 3.749, 22.655], [8.435, 9.482, 16.924], [6.614, 7.534, 24.057], [-0.383, 9.006, 22.66], [-0.381, 6.282, 22.468], [6.607, 3.755, 22.661], [-0.387, 1.29, 20.385], [-0.383, 7.539, 24.051], [1.366, 10.123, 22.954], [3.118, 6.278, 22.471], [4.917, 9.186, 18.916], [4.959, 2.39, 20.51], [3.143, 10.261, 18.956], [6.61, 2.289, 24.051], [8.369, 8.685, 24.483], [6.515, 7.575, 15.563], [1.428, 2.364, 20.601], [-0.453, 5.5, 16.707], [2.906, 7.119, 16.495], [3.075, 5.093, 18.884], [6.918, 10.02, 14.718], [8.156, 4.33, 17.245], [8.632, 6.778, 16.655], [0.146, 10.201, 14.386], [2.85, 5.404, 15.546], [1.353, 3.636, 16.943], [6.789, 2.859, 16.57], [9.77, 1.865, 13.165], [0.526, 0.551, 16.139], [4.634, 6.608, 17.139], [5.094, 10.287, 15.216], [2.132, 1.344, 15.578], [6.496, 6.012, 16.971], [5.438, 1.528, 15.782], [6.585, 5.18, 19.024], [-0.35, 5.292, 18.665], [8.104, 8.537, 15.363], [6.922, 5.94, 12.818], [6.636, 4.718, 15.193], [2.735, 3.444, 15.665], [2.823, 7.756, 18.411]]}, "run_times": ["melt and quench of 2 cells with the learned potential PET-MAD, 64 runs (168 atoms): 2,189 to 7,628 s each on 4 vCPUs (AMD EPYC, Intel Xeon).", "r²SCAN relaxation, 128 runs (168 atoms): 124 to 956 s each on 16 vCPUs (AMD EPYC, Intel Xeon).", "HSE06 single point, 3 runs (168 atoms): 392 to 545 s each on 16 vCPUs (AMD EPYC)."]}